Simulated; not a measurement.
{"property": "core-level binding energies and their shifts (XPS)", "surface": "Si(100)-(2×1), with one H on each dimer atom", "species": "What this step leaves on the surface.", "step": "Ligand exchange on a hydrogen-ended face, on Si(100)-(2×1), with one H on each dimer atom: HfCp(NMe₂)₃ binds at Si–H and loses NMe₂ as HNMe₂", "equation": "Si–H* + HfCp(NMe₂)₃ → Si–Hf(C₅H₅)(NMe₂)₂* + HNMe₂", "notation": "A star marks what is bound to the surface. Cp is cyclopentadienyl and NMe₂ is dimethylamido.", "molecules": ["HfCp(NMe₂)₃, (cyclopentadienyl)tris(dimethylamido)hafnium", "HNMe₂, dimethylamine"], "structure_from": "r²SCAN+rVV10 in our DFT code relaxed it, after a search with a learned potential. In that functional the step's energy is -0.18 eV, where a negative one is downhill. That doesn't show that the step occurs, and the product may have lower forms.", "series": ["Core levels after a step on several surfaces: HfCp(NMe₂)₃ binds at X–H and loses NMe₂ as HNMe₂, changing the surface", "Core levels after a step on Si(100)-(2×1), with one H on each dimer atom: M(C₅H₅)(NMe₂)₃ binds at Si–H and loses NMe₂ as HNMe₂, changing the central atom M", "Core levels after a step on Si(100)-(2×1), with one H on each dimer atom: a precursor of Hf binds at Si–H and loses NMe₂ as HNMe₂, changing the rest of the precursor"], "slab": "The slab was cut from the bulk crystal, with 7 atomic layers and an H-capped back. The lowest 2 layers and their H are held. Here its cell has 56 Si, 40 H, Hf, 9 C and 2 N in all, on 1.18 nm², which makes 0.85 of the added species per nm². This is the flat monohydride, whereas a wafer that was last cleaned in HF is rougher and richer in H.", "definition": "A binding energy is the energy that takes one electron out of that atom's core shell, with the other electrons relaxed and the nuclei held, as in the main line of an X-ray photoelectron spectrum (XPS). It counts from the clean face's vacuum level, with the substrate's own lines held where they are on the clean face, as spectra are aligned in practice. A measured spectrum counts from the sample's Fermi level, and so lies several eV lower, so it's the distances between the lines here, the substrate's included, that compare with one. A shift is this line less the other, so that a positive one is a higher binding energy. Its initial-state part is the change in the depth of the shell's Kohn–Sham level without a hole, and its final-state part is the rest, which is negative where the hole is better screened. Satellites, multiplets and vibrations are left out.", "method": "Plane-wave PAW DFT in VASP 6.6.1, in r²SCAN, HSE06 and PBEsol, all on that one structure, with a cutoff of 450 eV, real-space projectors, Gaussian smearing of 0.05 eV, a shifted 2×2 mesh, and the Coulomb kernel cut off across the vacuum. The PAW files are Si_GW, H, Hf_sv_GW, C and N_GW. Each energy is the difference of two self-consistent total energies, with and without the hole (ΔSCF). The hole is spherical and has no spin, and the rest of the core is frozen. The runs have no spin. The electron leaves the slab. Our own classical correction turns the thin slab, with a hole in every cell, into a thick solid with one hole. It treats the hole as a charge in a layered dielectric (after Komsa and Pasquarello, Phys. Rev. Lett. 110, 095505, 2013), whose permittivity is the slab's own answer to a field in r²SCAN. With a hole the bands' fillings are held, with few or no empty bands, so VASP's warnings of too few bands and of their order are expected. The energy is minimised until a step gains under 3 meV, or for at most 16 steps (twice, if those still gain over 30), in PBEsol from the ground state's orbitals, and then in each other functional from the last one's. That aims at the state which grows out of the ground state, though where the hole pulls an empty level down, electrons can drift into it. HSE06 took one point of that mesh, plus r²SCAN's change from there to the whole mesh. Charges are Bader's, from critic2, and count the hole's own. They're only a rough guide to a shift, since a hole makes its atom's basin swell, and the border between two atoms of one element moves easily. So a species' gain of Bader electrons overstates what the hole draws from the slab, most of all where its atom is bonded to the surface. A bond here is a distance within about 0.4 Å of the sum of two covalent radii.", "scale": "The calculation gives only differences, so each functional is made to match one measured line of each element, which no shift depends on: Hf 4f7/2 at 14.2 eV from the Fermi level in hafnium (as given by the X-Ray Data Booklet), with HSE06 made to match r²SCAN on HfCl4 gas instead; N 1s at 405.52 eV in NH3 gas (as given by Jana and Herbert, 2023); C 1s at 290.84 eV in CH4 gas (as given by Wang and Chong, 2025); Si 2p3/2 at 107.1 eV in SiH4 gas (our estimate from the 107.3 eV that Ozaki et al., 2016 give for Si 2p, which we take for the doublet's centre). ", "known_errors": "Our lab check was on bare and ended faces of Si, Ge, diamond and SiC, small organic molecules on Si and Ge, and bare III–V faces. r²SCAN missed 31 measured shifts between two lines of one element in one sample by 0.12 eV on average, or 25% of their mean size (HSE06 by 0.12 eV and PBEsol by 0.14 eV), and by 0.6 at most, and had the right sign in 24 of the 25 of 0.2 eV or more. It missed 6 distances between lines of unlike elements by 0.17 eV on average, or 0.06% (HSE06 by 0.16 eV and PBEsol by 0.24 eV), and by 0.3 at most. In a change of those from one species or surface to another it missed by 0.23 eV, or 25% of the changes' mean size. That met our own marks. It had no case like this one, with such a species on this sort of substrate, so these values' errors may be larger. A transition metal's own line in a compound is less sure: r²SCAN missed 6 measured shifts of Ti, Cr, Fe and Co between gases by 0.45 eV on average, or 18% (HSE06 by 0.30 eV). The scale of Hf is set in a metallic crystal, and carries over to other materials less well. On such scales r²SCAN's binding energies of gases were off from measurements by -0.1 to +0.1 eV for Sn, -1.2 to -0.3 eV for Ti, -1.1 to -0.3 eV for Cr, +0.3 to +0.4 eV for Fe and +0.2 to +0.9 eV for Co (at most 0.3%), and no other element was tested. A distance between such a line and another element's has that error too, and shifts between like compounds should be surer. On the molecules by which we chose the PAW files, r²SCAN's shifts differed on average from those of all-electron PySCF, whose whole core relaxes, by 0.04 eV for Hf (2%; 3 molecules; 0.25 eV in the final-state part alone), 0.04 eV for N (1%; 8 molecules; 0.02 eV in the final-state part alone), 0.05 eV for C (1%; 10 molecules; 0.03 eV in the final-state part alone) and 0.18 eV for Si (7%; 6 molecules; 0.11 eV in the final-state part alone). In tests on a few insulators and semiconductors, a line moved by 0.03 eV on average and 0.16 at most with the holes twice as far apart, at the same coverage (21 holes, in PBEsol); by 0.03 eV on average and 0.10 at most with a thicker slab (9 holes, in PBEsol); by 0.01 eV on average and 0.08 at most with a finer k-mesh (15 holes, in PBEsol); by 0.03 eV on average and 0.13 at most with a cutoff of 600 eV and exact projectors (9 holes, in r²SCAN). No shift of a surface species from a free molecule was checked against measurements, and such a one also has the error of the face's vacuum level. The lines are for this coverage, and include the field of the species in the other cells. In three PBEsol tests outside metals, a quarter of the coverage moved a line by 0.14 to 0.37 eV, or 14 to 27% of the species' change to the vacuum level. A line also depends on its structure: bonds 0.02 Å shorter moved one molecule's Hf 4f by 0.22 eV.", "substrate": {"about": "Its own lines are of a hole on one atom near the clean slab's middle, which is only 4 Å under its outermost atoms, moved by their initial-state shifts to the mean of that element's atoms there.", "binding_energy_eV": {"Si 2p3/2": {"r²SCAN": 103.85, "HSE06": 103.91, "PBEsol": 103.99}}, "standard_deviation_of_those_atoms'_levels_in_r²SCAN_eV": {"Si": 0.17}, "electronic_permittivity_in_the_slab's_middle_in_r²SCAN": 11.4, "change_of_the_vacuum_level_from_the_clean_face's_in_r²SCAN_eV": -0.93}, "lines": [{"line": "Hf 4f7/2", "atom": "Hf1", "which_is": "Hf in C9H17HfN2, bonded to 2 N and 5 C, and to Si of the surface", "atoms_like_it_with_itself": 1, "bond_lengths_ang": {"N": [2.01, 2.02], "C": [2.48, 2.5, 2.5, 2.52, 2.54], "surface Si": [2.78]}, "height_over_the_clean_face's_outermost_heavy_atom_ang": 2.9, "binding_energy_eV": {"r²SCAN": 20.35, "HSE06": 20.25, "PBEsol": 20.1}, "shifts": [{"from": "free HfCp(NMe2)3's Hf bonded to 3 N and 5 C", "eV": {"r²SCAN": -0.1, "HSE06": -0.13, "PBEsol": -0.07}, "initial-state_part_in_r²SCAN_eV": 1.3, "final-state_part_in_r²SCAN_eV": -1.4}], "in_r²SCAN": {"bader_charge_without_and_with_the_hole_e": [2.11, 1.91], "species'_gain_of_bader_electrons_with_the_hole": 0.45, "correction_for_the_hole's_images_already_included_eV": 3.06}}, {"line": "N 1s", "atom": "N2", "which_is": "N in C9H17HfN2, bonded to 2 C and Hf", "atoms_like_it_with_itself": 2, "bond_lengths_ang": {"C": [1.44, 1.45], "Hf": [2.02]}, "height_over_the_clean_face's_outermost_heavy_atom_ang": 3.1, "binding_energy_eV": {"r²SCAN": 402.76, "HSE06": 402.77, "PBEsol": 402.93}, "shifts": [{"from": "free HfCp(NMe2)3's N bonded to 2 C and Hf (the mean of 3 such atoms, at 402.88 eV in r²SCAN, which lie from 402.71 to 402.98)", "eV": {"r²SCAN": -0.12, "HSE06": -0.1, "PBEsol": -0.15}, "initial-state_part_in_r²SCAN_eV": 1.2, "final-state_part_in_r²SCAN_eV": -1.32}], "in_r²SCAN": {"bader_charge_without_and_with_the_hole_e": [-1.3, -1.21], "species'_gain_of_bader_electrons_with_the_hole": 0.2, "range_of_the_like_atoms'_initial-state_shifts_from_this_one_eV": [0.0, 0.17], "correction_for_the_hole's_images_already_included_eV": 3.09}}, {"line": "C 1s", "atom": "C3", "which_is": "C in C9H17HfN2, bonded to 3 H and N", "atoms_like_it_with_itself": 4, "bond_lengths_ang": {"H": [1.09, 1.1, 1.1], "N": [1.45]}, "height_over_the_clean_face's_outermost_heavy_atom_ang": 4.3, "binding_energy_eV": {"r²SCAN": 290.72, "HSE06": 290.72, "PBEsol": 290.69}, "shifts": [{"from": "free HfCp(NMe2)3's C bonded to 3 H and N", "eV": {"r²SCAN": -0.03, "HSE06": -0.04, "PBEsol": -0.04}, "initial-state_part_in_r²SCAN_eV": 0.98, "final-state_part_in_r²SCAN_eV": -1.01}], "in_r²SCAN": {"bader_charge_without_and_with_the_hole_e": [0.43, -0.72], "species'_gain_of_bader_electrons_with_the_hole": 0.16, "range_of_the_like_atoms'_initial-state_shifts_from_this_one_eV": [-0.01, 0.09], "correction_for_the_hole's_images_already_included_eV": 3.31}}, {"line": "C 1s", "atom": "C4", "which_is": "C in C9H17HfN2, bonded to H, 2 C and Hf", "atoms_like_it_with_itself": 5, "bond_lengths_ang": {"H": [1.08], "C": [1.41, 1.42], "Hf": [2.52]}, "height_over_the_clean_face's_outermost_heavy_atom_ang": 2.7, "binding_energy_eV": {"r²SCAN": 289.6, "HSE06": 289.68, "PBEsol": 289.62}, "shifts": [{"from": "free HfCp(NMe2)3's C bonded to H, 2 C and Hf", "eV": {"r²SCAN": -0.33, "HSE06": -0.35, "PBEsol": -0.36}, "initial-state_part_in_r²SCAN_eV": 0.94, "final-state_part_in_r²SCAN_eV": -1.27}], "in_r²SCAN": {"bader_charge_without_and_with_the_hole_e": [-0.15, -1.31], "species'_gain_of_bader_electrons_with_the_hole": 0.19, "range_of_the_like_atoms'_initial-state_shifts_from_this_one_eV": [-0.04, 0.1], "correction_for_the_hole's_images_already_included_eV": 3.12}}, {"line": "Si 2p3/2", "atom": "Si5", "which_is": "surface Si bonded to 3 Si, and to Hf of the species", "atoms_like_it_with_itself": 1, "bond_lengths_ang": {"Si": [2.38, 2.38, 2.43], "species Hf": [2.78]}, "height_over_the_clean_face's_outermost_heavy_atom_ang": 0.2, "binding_energy_eV": {"r²SCAN": 103.52, "HSE06": 103.63, "PBEsol": 103.72}, "shifts": [{"from": "the substrate's own line", "eV": {"r²SCAN": -0.33, "HSE06": -0.29, "PBEsol": -0.27}, "initial-state_part_in_r²SCAN_eV": -0.37, "final-state_part_in_r²SCAN_eV": 0.04}], "in_r²SCAN": {"bader_charge_without_and_with_the_hole_e": [-0.2, -1.34], "correction_for_the_hole's_images_already_included_eV": 2.66}}], "agreement_of_the_functionals": {"shifts_whose_sign_they_agree_on": 2, "shifts_whose_sign_they_disagree_on": 0, "other_shifts_within_0.1_eV_of_zero_in_one_or_more": 3, "their_mean_span": "0.04 eV, or 23% of the shifts' mean size"}, "clean_face's_top_atoms'_binding_energies_in_r²SCAN_eV": ["Si bonded to H and 3 Si, 0.0 Å deep: 104.12", "Si bonded to 4 Si, 1.2 Å deep: 103.87"], "structure": {"about": "In Å, with z along the outward normal. The atoms with lines are numbered, and the rest of the species and the slab's nearest atoms follow.", "cell_ang": [[10.872, 0.0, 0.0], [0.0, 10.872, 0.0], [0.0, 0.0, 25.0]], "atoms": ["Hf1 0.00 0.00 0.00", "N2 0.72 1.87 0.21", "C3 1.52 -2.46 1.43", "C4 -2.43 -0.64 -0.21", "Si5 0.23 -0.59 -2.71", "C -1.84 -1.63 0.62", "C -1.41 -1.00 1.81", "C -1.74 0.38 1.72", "C -2.38 0.59 0.48", "H -2.87 -0.81 -1.18", "H -1.72 -2.67 0.37", "H -0.91 -1.47 2.64", "H -1.54 1.13 2.47", "H -2.75 1.54 0.11", "C 2.78 -0.69 0.44", "N 1.44 -1.20 0.73", "H 2.74 0.24 -0.14", "H 3.34 -0.49 1.36", "H 3.35 -1.42 -0.15", "H 2.02 -2.35 2.41", "H 0.53 -2.89 1.60", "H 2.11 -3.19 0.85", "C 1.61 2.51 1.15", "C -0.04 2.82 -0.58", "H 1.05 3.16 1.84", "H 2.15 1.77 1.74", "H 2.35 3.15 0.63", "H -0.72 2.31 -1.27", "H 0.62 3.43 -1.20", "H -0.64 3.50 0.05", "H -3.13 -8.09 -1.53", "H 2.37 -2.81 -1.57", "H 2.70 2.47 -1.52", "H -2.90 -3.07 -1.56", "H -0.40 -5.33 -1.52", "Si -1.48 -1.52 -4.08", "Si 1.18 1.12 -4.08", "Si 1.94 -2.31 -2.91", "H 5.11 0.03 -1.53", "Si -2.47 -3.34 -2.96", "Si 3.00 2.09 -2.93", "Si -0.76 -5.02 -2.94", "Si -3.48 -7.74 -2.94", "Si 4.71 0.39 -2.93", "Si -1.67 -6.83 -4.13"]}, "run_times": ["the ground state of a slab in VASP, in PBEsol and then r²SCAN, with its answer to a field (108 atoms): 644 s on 16 vCPUs (AMD EPYC).", "the ground state of a slab in VASP, in PBEsol and then r²SCAN and then HSE06 (108 atoms): 1,228 s on 16 vCPUs (AMD EPYC).", "a core hole of a slab in VASP, in PBEsol and then r²SCAN, 5 runs (108 atoms): 333 to 489 s each on 16 vCPUs (AMD EPYC).", "a core hole of a slab in VASP, in PBEsol and then r²SCAN and then HSE06, 5 runs (108 atoms): 572 to 684 s each on 16 vCPUs (AMD EPYC)."]}